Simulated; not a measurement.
{"formula": "SrMgAu2Si", "space_group": "I-4m2", "property": "Bader charges", "method": {"name": "r²SCAN, with Bader's analysis of the density", "program": "our DFT code", "known_error": "In our tests on over 100 crystals, our DFT code's and VASP's mean charges of an element differed by 0.01 e in the median, and by about 0.3 e at most, in perchlorates, where our DFT code's match a calculation with all the electrons."}, "notes": ["A Bader charge is not an oxidation state: in a salt it's usually smaller, and in an alloy it also counts how the atoms share the space.", "Our own script averages the atoms' charges, and gives any maximum of the density on a bond between two like atoms of a non-metal or metalloid to those atoms.", "Electrons between the atoms, as in an electride, count as an atom's unless the density has a maximum there.", "The values leave out spin–orbit coupling."], "structure": {"cell": {"a": 4.384, "c": 11.262}, "sites": [["Sr", "2a", 0, 0, 0], ["Mg", "2c", 0, 0.5, 0.25], ["Au", "4e", 0, 0, 0.3753], ["Si", "2d", 0, 0.5, 0.75]], "relaxed_in": "r²SCAN", "starting_structure": "a calculated one from the Open Quantum Materials Database"}, "values": {"mean_charges_e": {"Sr": 1.43, "Mg": 1.55, "Au": -1.51, "Si": 0.03}, "mean_basin_volumes_Å3": {"Sr": 19.2, "Mg": 6.3, "Au": 31.4, "Si": 19.9}}, "ground_state": {"method": "r²SCAN", "program": "our DFT code", "energy_above_hull_meV_per_atom": 99, "magnetic_order": "none"}, "run_times": {"this_property": ["Our DFT code, r²SCAN single point with Bader charges (5 atoms, 864 k-points): 41 s on 4 vCPUs (Intel Xeon)."]}}